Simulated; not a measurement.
{"formula": "SbSe2", "space_group": "P-3m1", "property": "one free layer's structure and bands, and the energy to peel it off the crystal", "method": {"name": "r²SCAN+rVV10", "program": "dft", "known_error": "In our tests its exfoliation energies lay within the wide scatter of measurements for three crystals and 35% under the one measurement for a fourth, and of gapless layers only graphene has been compared, whose work function it put 0.3 eV too low."}, "notes": ["The layer's values leave out spin–orbit coupling.", "The shortest contact between the crystal's layers is Se–Se.", "The layer was relaxed with about 14 Å of vacuum between its images, keeping its symmetry, and wasn't tested for distortions or unstable vibrations. Its cell is converged to about 0.3% by its stress, with any steps made between relaxations in fixed cells.", "The space group and the ground state are the bulk crystal's, as are the sizes of the errors in the later notes, though their warnings about the method hold for the layer too."], "caution": "Some of these results are doubtful; see the notes after them.", "structure": {"free_layer": {"layer_group_in_its_standard_setting": "p-3m1", "cell": {"a": 3.836, "b": 3.836, "gamma": 120.0}, "columns": ["element", "x", "y", "height_Å"], "atoms": [["Sb", 0.0, 0.0, 0.0], ["Se", 0.3333, 0.6667, -1.656], ["Se", 0.6667, 0.3333, 1.656]], "relaxed_in": "r²SCAN+rVV10"}, "bulk_crystal": {"cell": {"a": 3.845, "c": 6.219}, "sites": [["Sb", "1a", 0, 0, 0], ["Se", "2d", "1/3", "2/3", 0.2679]], "relaxed_in": "r²SCAN+rVV10", "starting_structure": "a calculated one from the Alexandria database"}}, "values": {"exfoliation_energy_meV_per_Å2": 21.0, "exfoliation_energy_meV_per_atom": 90, "exfoliation_energy_from_a_better_stacking_meV_per_Å2": 24.0, "layer_band_gap_eV": 0.0, "layer_states_at_fermi_level_per_eV_per_atom": 0.8, "layer_work_function_eV": 5.4, "layer_magnetic_order": "none", "layer_thickness_between_outermost_nuclei_Å": 3.31, "layer_strain_when_freed_percent": -0.2, "layer_spacing_in_the_crystal_Å": 6.22, "shortest_contact_between_layers_Å": 3.64}, "ground_state": {"method": "r²SCAN+rVV10", "program": "dft", "energy_above_hull_meV_per_atom": 57, "magnetic_order": "none"}, "notes_on_the_results": {"notes": ["By an estimate from runs of rigid layers, the crystal would gain 2.9 meV/Å² by sliding its layers to another stacking.", "The remaining notes are on the crystal's structure and ground state.", "The crystal lies 57 meV per atom above another structure of this formula, one built by analogy with a form of BiSe₂, in space group C2/m."]}, "run_times": {"this_property": ["r²SCAN+rVV10 single point, 6 runs (3 atoms): from 8 s (225 k-points, cell with vacuum) to 30 s (2,475 k-points) on 4 vCPUs (AMD EPYC), summing to 97 s.", "r²SCAN+rVV10 single point (3 atoms, 2,475 k-points): 13 s on 16 vCPUs (AMD EPYC).", "r²SCAN+rVV10 relaxation in a fixed cell, 3 runs (3 atoms, 225 k-points, cell with vacuum, 4 steps): 11 to 12 s each on 4 vCPUs (AMD EPYC), summing to 35 s.", "r²SCAN+rVV10 single point with band energies (3 atoms, 225 k-points, bands at 115 k-points, cell with vacuum): 14 s on 4 vCPUs (AMD EPYC).", "Together these used 13 vCPU-minutes."]}}